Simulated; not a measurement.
{"formula": "Fr2Te", "space_group": "Fm-3m", "property": "refractive index and optical absorption", "method": {"name": "r²SCAN+rVV10 by independent particles, moved to HSE06's gap, without excitons, local fields, phonons or spin–orbit coupling", "program": "dft", "known_error": "In our tests on 54 crystals with direct gaps over 1.2 eV, it missed the refractive index measured below the gap by 3% on average, while Abbe numbers were about a quarter too high, and absorption near the edge was often only half the measured."}, "notes": ["The onsets share the error of HSE06's gap. In our tests on 150 semiconductors to which it gave 1 to 4 eV, HSE06 missed the measured gap by 0.3 eV on average, and was up to about 1 eV too narrow in ionic ones.", "The remaining notes are on the crystal's structure and ground state.", "Nearly all the compounds of Fr from which the hull is built are copies of like elements' compounds, so a missing competing phase is likelier than usual.", "The gap in r²SCAN+rVV10 is typically 20 to 30% too narrow, by our tests."], "caution": "Some of these results are doubtful; see the notes after them.", "values": {"refractive_index_at_long_wavelengths": 1.98, "electronic_permittivity": 3.92, "refractive_index_at_589_nm": 2.13, "abbe_number": null, "onset_of_direct_absorption_at_1_per_μm_eV": 2.67, "onset_above_band_gap_eV": 0.55, "onset_of_direct_absorption_at_10_per_μm_eV": 3.28, "direct_absorption_at_589_nm_per_μm": 0, "efficiency_of_an_ideal_solar_cell_0.5_μm_thick_by_direct_absorption_percent": 7.0}, "structure": {"cell": {"a": 9}, "sites": [["Fr", "8c", 0.25, 0.25, 0.25], ["Te", "4a", 0, 0, 0]], "relaxed_in": "r²SCAN+rVV10", "starting_structure": "a guess, made by putting other elements into another crystal's structure, with its cell estimated from like compounds, by learned potentials and a fit to DFT's volumes"}, "ground_state": {"method": "r²SCAN+rVV10", "program": "dft", "energy_above_hull_meV_per_atom": 24, "magnetic_order": "none"}, "notes_on_the_results": {"notes": ["Every transition is moved up by 0.51 eV, which makes the least direct gap 2.66 eV, as in HSE06. The band gap in HSE06 is 2.12 eV, and without phonons nothing is absorbed between the two.", "The transition across r²SCAN+rVV10's least direct gap, at Γ, is allowed: its Kane energy 2|p|²/m is 4.40 eV, as a mean over polarisations. That is summed over the 3 transitions within about 0.03 eV of the lowest.", "Up to 10 eV, the mean ε₂, smoothed by 0.1 eV, has peaks of 5.1 at 3.8 eV, 7.8 at 4.8 eV, 2.7 at 6.4 eV and 4.2 at 7.1 eV.", "The index rises by 0.1869 from 656 to 486 nm, for an Abbe number of 6.1, which doesn't count, since the crystal absorbs at or near those wavelengths.", "Sunlight (AM1.5G) offers 12.2 mA/cm² above the band gap of 2.12 eV, of which a film 500 nm thick on a mirror, with no reflection at its front, absorbs 4.3 by direct transitions. With only the radiative loss of a perfect absorber with that gap, a film's efficiency would be 7.0%. With so indirect a gap a real film also absorbs with a phonon's help, as silicon does, and could be far more efficient.", "Spin–orbit coupling, which is left out, narrows the least direct gap by 0.23 eV, and may move the onsets by as much.", "The remaining notes are on the crystal's structure and ground state.", "The crystal lies 24 meV per atom above another structure of this formula, one built by analogy with a form of Cs₂Se, in space group Pnma."]}, "run_times": {"this_property": ["HSE06 single point (3 atoms, 4×4×4 k-mesh): 9 s on 16 vCPUs (AMD EPYC).", "r²SCAN+rVV10 single point with independent-particle optics, 2 runs (3 atoms, 5×5×5 k-mesh): 7 s (1 k-point for the optics, 10 empty bands) and 18 s (30 empty bands, k·p interpolation between the k-points) on 4 vCPUs (AMD EPYC).", "Together these used 4.1 vCPU-minutes."]}}